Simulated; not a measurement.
{"material": "Mo(110) on Si₃N₄(10−10) (β-silicon nitride structure)", "family": "metal films on covalent crystals", "design": {"metal": "Mo(110)", "substrate": "Si3N4(10-10)"}, "interface": "Mo(110) on Si₃N₄(10−10) (β-silicon nitride structure)", "metal_structure": "bcc", "model": "A clean film on a clean face, at 0 K. It is strained to a common cell with at least six of its atoms to a layer, and never to a smaller one or a multiple of that, even where the two lattices match, so it usually meets the face at many different sites. The work of adhesion is the work to part them, or twice the metal's surface energy if that is less. The contact angle follows from it by the Young–Dupré equation.", "method": "r²SCAN+rVV10 with PAW at 450 eV, in the DFT code. The learned potential PET-MAD searched for the face's reconstruction and the film's placing, and DFT relaxed the lowest that it found, with the ceramic's lower half held and the film's outer layers rigid. There is no dipole correction. Each material's crystal and surface energy, and an insulator's band edges, were calculated once beforehand, and aren't among this design's timed runs.", "check_against_measurements": {"summary": "This method failed its check. The work of adhesion was compared with published wetting, mostly read at second hand. Nearly all is of liquid drops, whose works were divided by 0.78, the median ratio of the liquids' measured tensions to the calculated surface energies. On 27 pairs, changes were 0.65 J/m² off, where 0.45 was allowed and predicting none gives 0.61, and the values were 0.7 J/m² too high on average, perhaps because the measured faces were oxidised. Changes of metal on one crystal were 0.44 off, against 0.70, and changes of crystal 0.92, against 0.36. The angle was not scored, and the height and the barrier are unchecked. Only six of the listed crystals were compared, and no film of Sb, Bi or a compound.", "properties": {}}, "known_limit": "The work to part is the strained film's, while the metal's surface energy is the unstrained one. The contact angle, the cap on the work of adhesion and any interface energy therefore mix the two, and may be biased where the strain changes the film's area by over 5%, as it does in this cell. The size of that bias wasn't calculated.", "work_of_adhesion_J_per_m2": 3.41, "work_to_part_J_per_m2": 3.41, "work_to_part_before_sides_relax_J_per_m2": 4.81, "work_to_part_by_PET_MAD_J_per_m2": 2.88, "given_back_as_sides_relax_J_per_m2": {"film": 0.39, "ceramic": 1.02}, "contact_angle_degrees": 89, "metal_surface_energy_J_per_m2": 3.37, "ceramic_surface_energy_mean_of_both_faces_J_per_m2": 2.86, "first_layer_above_highest_ceramic_atom_angstrom": 1.74, "first_layer_to_nearest_ceramic_atom": {"Mo–Si": {"least_angstrom": 2.39, "mean_angstrom": 2.78, "film_atoms": 9, "film_atoms_near_the_least": 5, "near_means_within_angstrom": 0.35}, "Mo–N": {"least_angstrom": 2.1, "mean_angstrom": 2.47, "film_atoms": 9, "film_atoms_near_the_least": 5, "near_means_within_angstrom": 0.35}}, "in_the_top_angstrom_of_a_cell_of_the_bare_face": "3 N and 3 Si", "area_angstrom2": 66.2, "film_principal_strains": [0.0667, -0.0136], "angle_as_laid_between_film_shortest_in_plane_bond_and_face_shortest_repeat_degrees": 36.8, "k_mesh": [4, 3, 1], "electron_barrier_with_HSE06_edges_eV": 3.0, "ceramic_HSE06_gap_on_its_mesh_eV": 5.77, "barrier_range_over_the_middle_atoms_eV": 0.77, "barrier_definition": "The bulk's HSE06 conduction edge, lined up on the electrostatic potential at the slab's middle atoms, less the slab's r²SCAN+rVV10 Fermi level. The range is the span of those atoms' line-ups. That span is between single sites of a thin, relaxed slab, and isn't the mean's error. In 173 test designs the innermost atoms alone moved the mean by at most about 0.25 eV.", "bulk_HSE06_and_r2SCAN_edges_seconds_on_16_CPUs": 40, "structure_relaxed_by_PET_MAD": {"cell_angstrom": [[-7.595, 2.904, 0.0], [0.0, -8.712, 0.0], [0.0, 0.0, 30.879]], "elements": ["Si", "Si", "Si", "N", "N", "N", "N", "N", "N", "N", "N", "N", "Si", "Si", "Si", "Si", "Si", "Si", "N", "N", "N", "N", "N", "N", "Si", "Si", "Si", "Si", "Si", "Si", "N", "N", "N", "N", "N", "N", "N", "N", "N", "Si", "Si", "Si", "Si", "Si", "Si", "N", "N", "N", "N", "N", "N", "N", "N", "N", "Si", "Si", "Si", "Si", "Si", "Si", "N", "N", "N", "N", "N", "N", "Si", "Si", "Si", "Si", "Si", "Si", "N", "N", "N", "N", "N", "N", "N", "N", "N", "Si", "Si", "Si", "Mo", "Mo", "Mo", "Mo", "Mo", "Mo", "Mo", "Mo", "Mo", "Mo", "Mo", "Mo", "Mo", "Mo", "Mo", "Mo", "Mo", "Mo", "Mo", "Mo", "Mo", "Mo", "Mo", "Mo", "Mo", "Mo", "Mo", "Mo", "Mo", "Mo", "Mo", "Mo", "Mo", "Mo", "Mo", "Mo"], "positions_angstrom": [[-6.897, -5.082, 6.013], [-6.897, -2.178, 6.013], [-6.897, 0.726, 6.013], [-3.353, -3.631, 5.623], [-3.353, -0.727, 5.623], [-3.353, -6.535, 5.623], [-6.223, -3.63, 5.5], [-6.223, -0.726, 5.5], [-6.223, 2.178, 5.5], [-0.947, -5.082, 6.26], [-0.947, -2.178, 6.26], [-0.947, -7.986, 6.26], [-1.952, -3.63, 6.452], [-1.952, -0.726, 6.452], [-1.952, -6.534, 6.452], [-4.714, -3.63, 6.474], [-4.714, -0.726, 6.474], [-4.714, -6.534, 6.474], [-5.263, -5.082, 7.446], [-5.263, -2.178, 7.446], [-5.263, 0.726, 7.446], [-2.349, -3.63, 8.165], [-2.349, -0.726, 8.165], [-2.349, -6.534, 8.165], [-2.426, -5.082, 9.063], [-2.426, -2.178, 9.063], [-2.426, 0.726, 9.063], [-5.419, -5.082, 9.233], [-5.419, -2.178, 9.233], [-5.419, 0.726, 9.233], [-6.279, -3.63, 9.655], [-6.279, -0.726, 9.655], [-6.279, 2.178, 9.655], [-1.037, -5.082, 10.09], [-1.037, -2.178, 10.09], [-1.037, -7.986, 10.09], [-3.875, -5.082, 10.01], [-3.875, -2.178, 10.01], [-3.875, 0.726, 10.01], [-0.212, -3.63, 10.495], [-0.212, -0.726, 10.495], [-0.212, -6.534, 10.495], [-3.632, -5.084, 11.727], [-3.632, -2.177, 11.727], [-3.636, 0.726, 11.73], [-7.598, -0.722, 12.221], [-7.601, 2.181, 12.208], [-7.6, -3.627, 12.212], [-2.814, -3.632, 12.223], [-2.815, -0.722, 12.226], [-2.813, -6.536, 12.235], [-5.195, -5.083, 12.462], [-5.19, -2.179, 12.472], [-5.195, 0.72, 12.481], [-6.031, -3.63, 12.898], [-6.032, -0.735, 12.921], [-6.034, 2.178, 12.895], [-1.405, -3.628, 13.237], [-1.399, -0.723, 13.232], [-1.393, -6.534, 13.244], [-1.418, -5.078, 14.212], [-1.455, -2.171, 14.194], [-1.402, -7.989, 14.218], [-6.265, -3.629, 14.613], [-6.24, -0.752, 14.653], [-6.275, 2.18, 14.607], [-6.249, -5.08, 15.544], [-6.206, -2.216, 15.597], [-6.269, 0.732, 15.55], [-1.421, -5.067, 15.937], [-1.492, -2.142, 15.921], [-1.43, -7.995, 15.948], [-2.234, -3.625, 16.442], [-2.322, -0.681, 16.448], [-2.231, -6.538, 16.458], [-4.705, -5.107, 16.314], [-4.668, -2.245, 16.44], [-4.768, 0.729, 16.436], [0.098, -5.116, 16.741], [0.036, -2.098, 16.633], [0.101, -7.964, 16.766], [-3.882, -3.746, 16.976], [-3.986, -0.736, 16.963], [-3.935, -6.53, 16.959], [-8.439, -3.609, 18.416], [-6.007, -4.838, 18.728], [-11.005, -2.65, 19.131], [-10.003, -6.124, 18.909], [-7.576, -7.125, 18.58], [-5.042, -7.946, 18.845], [-9.412, -9.284, 18.823], [-6.878, -10.234, 18.767], [-4.405, -11.091, 18.921], [-8.884, -2.104, 20.973], [-6.455, -3.103, 20.892], [-3.906, -3.991, 21.04], [-10.568, -4.393, 20.975], [-8.072, -5.286, 20.894], [-5.616, -6.293, 20.929], [-9.745, -7.61, 20.93], [-7.237, -8.559, 20.905], [-4.724, -9.491, 20.983], [-8.511, -3.72, 23.156], [-5.98, -4.688, 23.156], [-11.043, -2.752, 23.156], [-10.199, -5.978, 23.156], [-7.668, -6.946, 23.156], [-5.136, -7.914, 23.156], [-9.355, -9.205, 23.156], [-6.824, -10.173, 23.156], [-4.292, -11.141, 23.156], [-8.933, -2.106, 25.379], [-6.402, -3.074, 25.379], [-3.87, -4.042, 25.379], [-10.621, -4.365, 25.379], [-8.089, -5.333, 25.379], [-5.558, -6.301, 25.379], [-9.777, -7.592, 25.379], [-7.246, -8.56, 25.379], [-4.714, -9.528, 25.379]]}, "structure_relaxed_by_DFT": {"cell_angstrom": [[-7.595, 2.904, 0.0], [0.0, -8.712, 0.0], [0.0, 0.0, 30.879]], "elements": ["Si", "Si", "Si", "N", "N", "N", "N", "N", "N", "N", "N", "N", "Si", "Si", "Si", "Si", "Si", "Si", "N", "N", "N", "N", "N", "N", "Si", "Si", "Si", "Si", "Si", "Si", "N", "N", "N", "N", "N", "N", "N", "N", "N", "Si", "Si", "Si", "Si", "Si", "Si", "N", "N", "N", "N", "N", "N", "N", "N", "N", "Si", "Si", "Si", "Si", "Si", "Si", "N", "N", "N", "N", "N", "N", "Si", "Si", "Si", "Si", "Si", "Si", "N", "N", "N", "N", "N", "N", "N", "N", "N", "Si", "Si", "Si", "Mo", "Mo", "Mo", "Mo", "Mo", "Mo", "Mo", "Mo", "Mo", "Mo", "Mo", "Mo", "Mo", "Mo", "Mo", "Mo", "Mo", "Mo", "Mo", "Mo", "Mo", "Mo", "Mo", "Mo", "Mo", "Mo", "Mo", "Mo", "Mo", "Mo", "Mo", "Mo", "Mo", "Mo", "Mo", "Mo"], "positions_angstrom": [[-6.897, -5.082, 6.013], [-6.897, -2.178, 6.013], [-6.897, 0.726, 6.013], [-3.353, -3.631, 5.623], [-3.353, -0.727, 5.623], [-3.353, -6.535, 5.623], [-6.223, -3.63, 5.5], [-6.223, -0.726, 5.5], [-6.223, 2.178, 5.5], [-0.947, -5.082, 6.26], [-0.947, -2.178, 6.26], [-0.947, -7.986, 6.26], [-1.952, -3.63, 6.452], [-1.952, -0.726, 6.452], [-1.952, -6.534, 6.452], [-4.714, -3.63, 6.474], [-4.714, -0.726, 6.474], [-4.714, -6.534, 6.474], [-5.263, -5.082, 7.446], [-5.263, -2.178, 7.446], [-5.263, 0.726, 7.446], [-2.349, -3.63, 8.165], [-2.349, -0.726, 8.165], [-2.349, -6.534, 8.165], [-2.426, -5.082, 9.063], [-2.426, -2.178, 9.063], [-2.426, 0.726, 9.063], [-5.419, -5.082, 9.233], [-5.419, -2.178, 9.233], [-5.419, 0.726, 9.233], [-6.279, -3.63, 9.655], [-6.279, -0.726, 9.655], [-6.279, 2.178, 9.655], [-1.037, -5.082, 10.09], [-1.037, -2.178, 10.09], [-1.037, -7.986, 10.09], [-3.875, -5.082, 10.01], [-3.875, -2.178, 10.01], [-3.875, 0.726, 10.01], [-0.212, -3.63, 10.495], [-0.212, -0.726, 10.495], [-0.212, -6.534, 10.495], [-3.631, -5.078, 11.728], [-3.632, -2.171, 11.727], [-3.634, 0.732, 11.73], [-7.595, -0.717, 12.216], [-7.597, 2.181, 12.202], [-7.597, -3.623, 12.206], [-2.81, -3.625, 12.211], [-2.808, -0.717, 12.212], [-2.808, -6.529, 12.225], [-5.2, -5.073, 12.44], [-5.197, -2.17, 12.447], [-5.199, 0.729, 12.455], [-6.029, -3.62, 12.898], [-6.028, -0.725, 12.922], [-6.03, 2.186, 12.894], [-1.403, -3.617, 13.232], [-1.395, -0.717, 13.226], [-1.39, -6.526, 13.241], [-1.42, -5.066, 14.194], [-1.456, -2.163, 14.182], [-1.399, -7.986, 14.195], [-6.253, -3.612, 14.604], [-6.217, -0.737, 14.643], [-6.254, 2.188, 14.596], [-6.243, -5.068, 15.54], [-6.202, -2.198, 15.603], [-6.25, 0.746, 15.557], [-1.432, -5.051, 15.927], [-1.504, -2.136, 15.918], [-1.434, -7.99, 15.937], [-2.253, -3.611, 16.435], [-2.33, -0.677, 16.426], [-2.232, -6.529, 16.404], [-4.729, -5.099, 16.344], [-4.681, -2.234, 16.457], [-4.764, 0.745, 16.456], [0.087, -5.099, 16.725], [0.032, -2.08, 16.609], [0.1, -7.94, 16.737], [-3.894, -3.752, 17.056], [-3.99, -0.729, 17.008], [-3.914, -6.514, 17.016], [-8.415, -3.629, 18.414], [-6.026, -4.896, 18.697], [-10.984, -2.7, 19.168], [-10.027, -6.124, 18.904], [-7.576, -7.176, 18.587], [-5.105, -7.992, 18.873], [-9.431, -9.262, 18.836], [-6.935, -10.237, 18.777], [-4.452, -11.115, 18.948], [-8.911, -2.106, 20.982], [-6.496, -3.152, 20.87], [-3.934, -3.983, 21.053], [-10.568, -4.457, 20.998], [-8.082, -5.355, 20.93], [-5.625, -6.328, 20.92], [-9.754, -7.638, 20.938], [-7.263, -8.596, 20.946], [-4.749, -9.512, 21.013], [-8.525, -3.751, 23.146], [-5.993, -4.719, 23.146], [-11.057, -2.783, 23.146], [-10.213, -6.01, 23.146], [-7.681, -6.978, 23.146], [-5.15, -7.946, 23.146], [-9.369, -9.236, 23.146], [-6.837, -10.204, 23.146], [-4.306, -11.172, 23.146], [-8.947, -2.138, 25.369], [-6.415, -3.106, 25.369], [-3.884, -4.074, 25.369], [-10.635, -4.396, 25.369], [-8.103, -5.364, 25.369], [-5.571, -6.332, 25.369], [-9.791, -7.623, 25.369], [-7.259, -8.591, 25.369], [-4.728, -9.559, 25.369]]}, "notes_on_the_results": {"warnings": ["The ceramic's top, from which the height is taken, is at its highest Si, and 0.34 Å above the bare face's. Of the atoms in its outer 1 Å, 6 of 9 Si have risen by 0.15 to 0.84 Å, 5 of 9 N have risen by 0.13 to 0.47 Å, 3 of 9 Si have sunk by 0.15 to 0.21 Å and 3 of 9 N have sunk by 0.26 to 0.38 Å. The rest have kept their heights within 0.1 Å."]}, "run_times": ["search of a film's placings with PET-MAD (120 atoms): 89 s on 16 vCPUs (AMD EPYC).", "r²SCAN+rVV10 relaxation of a slab, 5 runs (36 to 120 atoms): 37 to 840 s each on 16 vCPUs (Intel Xeon).", "r²SCAN+rVV10 levels of a slab (120 atoms): 142 s on 16 vCPUs (Intel Xeon)."]}